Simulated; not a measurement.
{"formula": "CaMg6MnO8", "space_group": "P4/mmm", "property": "magnetic ground state among collinear orders", "method": {"name": "r²SCAN+U (U = 1.7 eV on Mn)", "program": "dft", "known_error": "On oxides and halides with a U in our tests, it told rightly whether a magnet has a net moment or is an antiferromagnet in 158 of 184, missed measured ordered moments by 0.3 μB on average, and gave an order to 10 of 11 that really have none. Its competing phases and elements may have used any of our builds. Put on one zero, their energies agreed within 0.13 meV per atom in nine of ten, but about one magnetic run in fifty ended in another state."}, "notes": ["The moments are spins alone, and a site's is that within a sphere whose radius is about 0.4 of its atom's shortest bond.", "A label such as O4 counts that element's sites, in the structure's order.", "In our tests on oxides of divalent Mn or Ni, the gap in r²SCAN with a U was mostly too narrow, by up to 1.8 eV."], "caution": "Some of these results are doubtful; see the notes after them.", "structure": {"cell": {"a": 4.349, "c": 8.632}, "sites": [["Ca", "1a", 0, 0, 0], ["Mg", "1b", 0, 0, 0.5], ["Mg", "1d", 0.5, 0.5, 0.5], ["Mg", "4i", 0, 0.5, 0.2593], ["Mn", "1c", 0.5, 0.5, 0], ["O", "2e", 0, 0.5, 0.5], ["O", "2f", 0, 0.5, 0], ["O", "2g", 0, 0, 0.265], ["O", "2h", 0.5, 0.5, 0.2591]], "relaxed_in": "r²SCAN+U (U = 1.7 eV on Mn)", "starting_structure": "a calculated one from the Materials Project"}, "values": {"magnetic_order": "antiferromagnetic", "kind_of_order_is_decided_in_this_method": true, "net_moment_μB_per_formula_unit": 0.0, "site_moments_μB": {"Mn": [4.19, -4.19], "O4": [0.04, -0.04]}, "list_of_orders": [{"order": "the ground state's order (spins opposed in all of the Mn–Mn pairs at 4.35 Å and none at 8.63 Å)", "energy_meV_per_magnetic_atom": -46}, {"order": "spins opposed in all of the Mn–Mn pairs at 4.35 Å and all at 8.63 Å", "energy_meV_per_magnetic_atom": -45}, {"order": "spins opposed in half of the Mn–Mn pairs at 4.35 Å and all at 8.63 Å", "energy_meV_per_magnetic_atom": -25}, {"order": "spins opposed in half of the Mn–Mn pairs at 4.35 Å and none at 8.63 Å", "energy_meV_per_magnetic_atom": -25}, {"order": "parallel spins", "energy_meV_per_magnetic_atom": 0}]}, "ground_state": {"method": "r²SCAN+U", "program": "dft", "energy_above_hull_meV_per_atom": 75}, "notes_on_the_results": {"notes": ["By their coarse meshes of k-points, the list's energies can be several meV off.", "Learned potentials relaxed some other structures of this formula and put them higher, and DFT didn't calculate them, so one may still be lower.", "Spins are opposed in all of the Mn–Mn pairs at 4.35 Å and in none at 6.15 Å. The spins form alternating (110) layers, 3.1 Å apart. The pairs that O bridges at over 140° are Mn–O–Mn at 4.35 Å (180°), all opposed.", "This is the lowest state found from six collinear starts. The list's distances and energies, per Mn, are from rougher runs with fewer k-points, on the structure relaxed from parallel spins. With the full k-points, and relaxed only where that promised a gain, this state lies 45 meV per Mn below parallel spins. Relaxing this order promised next to no gain, so its structure is the one to which the parallel start relaxed. The list leaves out further states, from −0.1 up."]}}